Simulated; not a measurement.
{"step": "Si3H8* + F* → SiH3SiH2SiH2* + HF*", "covered_by": "F*, 25 in the cell, or 16.3 a nm²", "face": "NbSi₂(10-12)", "about": "Part of a network of reactions for the thermal atomic layer deposition of NbSi2 on itself. The slab was cut from the crystal at rev-vdW-DF2's lattice (a = 4.810, c = 6.607 Å), and is 7.6 Å thick, with its lowest 52% of atoms held and Si outermost. In rev-vdW-DF2 it had the lowest surface energy, by only 1 to 3%, of 24 endings of 6 low-index faces that aren't polar, each in its smallest cell, at chemical potentials midway between those of the film's equilibria with its two neighbouring solids. In rev-vdW-DF2's tests of this slab with Cl, CO and an adatom, a finer k-mesh than the energies' moved an energy of adsorption by up to 0.006 eV (0.5%), a wider cell (where the site was the same) by 0.01 eV (1.0%), and more held layers by 0.03 eV (2.5%), where the percentages are of those energies' mean size.", "method": "Plane-wave PAW DFT in our DFT code. rev-vdW-DF2 made the structures and vibrations, from starts that learned potentials proposed, and r²SCAN+rVV10, optB88-vdW and RPBE are single points on those structures. optB88-vdW is close kin to rev-vdW-DF2, so their agreement shows little. RPBE has no dispersion, so it binds large fragments too weakly, to the slab and to each other. A star marks what is adsorbed. Energies are electronic, with no zero-point energy unless they say so. PET-MAD ran with D3 dispersion. The slab is Nb27Si60, with its lowest 45 atoms held, in a cell of 1.53 nm² by 27.5 Å, with a dipole correction. Its k-mesh is 2×2 shifted for structures and 3×3 shifted for energies, which are extrapolated from a Gaussian smearing of 0.2 eV. Each energy had a search for lower electronic states. rev-vdW-DF2's also tested for a magnet, and the other methods have spin only where it found one. In a bond or a structure the slab's atoms are marked (s) and the layer's (l), and z is from the slab's highest atom under the layer alone. Atoms count as bonded within 1.22 times the sum of their covalent radii plus 0.1 Å, and hollows of different stacking aren't told apart. Wavenumbers are with the slab held still, so by the reduced mass the stretch of a bond to one of its atoms is too low, by up to about half where that atom is much the lighter. The layer is held still too, so the stretch of a heavy atom's bond to one of its light atoms can be several times too low. The layer's copies are spectators, and whatever the equation names is added to them. Every structure has that same count, which stay whole on the slab but are arranged anew, and its energy is taken against the layer alone, as its own search arranged it, which needn't be the lowest way. What is added can squeeze the spectators into the rest of a small cell, which can cost more than on a wide face at this coverage. Only a metal atom that is added, bare or in a complex, may bond to spectators, and not if one of its ligands is their like. Any other bond to one counts as another species, and so as another step. Whether such a layer would form, or last at a process's temperature, isn't tested here. Each reactant and product is at its lowest found, in a cell of its own with the whole layer. But Si3H8* was sought by landing the free molecule, so a lower form may lie behind a barrier. A path may pass through such a form, and the values still count from the given one.", "the_layer_alone_in_rev-vdW-DF2": {"copies_by_their_bonds": {"F to 1 Si": 13, "F to 1 Nb and 1 Si": 10, "F to 2 Nb and 1 Si": 2}, "copies_under_a_slab_atom": 3, "it_rebuilds_the_face": "It moves atoms of the slab by up to about 1.6 Å."}, "search": "The learned potential PET-MAD began 18 scans and 40 guesses with the bonds half made, tried tops in 112 further arrangements of the spectators, and refined the lowest. Another search began from a low pose of Si3H8* that DFT had relaxed. DFT tried only the lowest few paths, and a lower one may exist. Moves between sites, of the spectators too, are taken to be faster than the step.", "known_errors": ["Against 15 barriers of small molecules on Ru, Rh, Ir and NiAl, derived from measurements (three are those of functionals that match molecular beams, one of them RPBE), the mean absolute error was 0.41 eV (46% of the mean size) in rev-vdW-DF2, 0.50 (55%) in r²SCAN+rVV10, 0.35 (39%) in optB88-vdW and 0.16 (18%) in RPBE. On average rev-vdW-DF2 put the 7 from the gas 0.56 eV (77%) too low, the 5 splittings on the surface 0.29 eV (31%) too low and the 3 recombinations 0.28 eV (22%) too high. In rev-vdW-DF2, 29 differences between them of over 0.2 eV (0.87 on average) were 58% off, and 86% had the right sign. So rev-vdW-DF2 missed our pass mark (0.2 eV and 25%, with differences under 50% off and 85% right in sign). RPBE met it. Trends between faces are barely tested. No measured case had a halogen, a precursor or a large ligand, or was on Mo or a silicide.", "That check is of clean faces. Among spectators only two values were checked, water's binding among O on Ru and CO's barrier to burning among O on Rh (with 0.44 of a layer, against the measured 0.5), and the mean absolute error was 0.18 eV (20% of the mean size) in rev-vdW-DF2, 0.33 (37%) in r²SCAN+rVV10, 0.18 (21%) in optB88-vdW and 0.27 (30%) in RPBE. These are too few for a pass.", "A lower arrangement may exist. A fragment that is no step's reactant has seldom had such a start.", "Of 161 random states and tops on covered faces, a search twice as long from another seed found one lower by over 0.1 eV for 29 (18%), by 1.12 eV at most, and only a higher one for 25. It found one for 1 of the 2 that had none.", "In 14 random cases with no spin in the narrower cells, VASP's r²SCAN+rVV10 gave the saddles' heights over their two ends within 0.008 eV of this program's on average (1.0% of their mean size), and 0.04 eV at worst."], "outcome": "The top is a saddle that was converged on DFT's forces, with a negative curvature along its mode. DFT relaxations from its two sides gave the structures before and after it. Those could stop at 0.05 eV/Å, so either may be a shelf and no true minimum.", "top_above_the_reactants_eV": {"covered": {"rev-vdW-DF2": 2.16, "r²SCAN+rVV10": 2.2, "optB88-vdW": 2.22, "RPBE": 2.14, "range": "0.08 eV, 4% of their mean size (0.06 eV without RPBE)"}}, "top_above_the_products_eV": {"covered": {"rev-vdW-DF2": 1.24, "r²SCAN+rVV10": 1.39, "optB88-vdW": 1.04, "RPBE": 2.15, "range": "1.11 eV, 76% of their mean size (0.35 eV without RPBE)"}}, "reaction_energy_eV": {"covered": {"rev-vdW-DF2": 0.92, "r²SCAN+rVV10": 0.81, "optB88-vdW": 1.18, "RPBE": -0.01, "range": "1.19 eV, 163% of their mean size (0.37 eV without RPBE)", "signs": "too near zero to tell"}, "clean": {"rev-vdW-DF2": 0.72, "r²SCAN+rVV10": 0.82, "optB88-vdW": 0.62, "RPBE": 0.42}}, "rates": {"about": "By transition-state theory, at kT/h over the highest in free energy of the top and the two sides, with no tunnelling, diffusion or count of equivalent paths. Where two fragments meet, a constant is per site, and is to be multiplied by both coverages. The adsorbate's atoms vibrate harmonically on a rigid slab, with imaginary modes and those under 50 cm⁻¹ raised to that, which understates the entropy of what is loosely bound. They leave out the layer's own vibrations and the entropy of its arrangements.", "°C": [200, 300, 400], "forward": {"rev-vdW-DF2_zero_point_change_to_the_top_eV": -0.07, "rev-vdW-DF2_prefactor_over_the_top_at_300_°C_per_s": "1.1e+12", "log10_rate_constant_per_s": {"rev-vdW-DF2": [-10.2, -6.3, -3.5], "r²SCAN+rVV10": [-10.6, -6.6, -3.8], "optB88-vdW": [-10.8, -6.8, -4.0], "RPBE": [-9.9, -6.1, -3.4], "range": [0.9, 0.7, 0.6], "range_without_RPBE": [0.6, 0.5, 0.5]}}, "backward": {"rev-vdW-DF2_zero_point_change_to_the_top_eV": -0.12, "rev-vdW-DF2_prefactor_over_the_top_at_300_°C_per_s": "9.4e+10", "log10_rate_constant_per_s": {"rev-vdW-DF2": [-0.9, 1.2, 2.6], "r²SCAN+rVV10": [-2.5, -0.2, 1.4], "optB88-vdW": [1.2, 2.9, 4.0], "RPBE": [-10.6, -6.9, -4.2], "range": [11.8, 9.8, 8.2], "range_without_RPBE": [3.7, 3.1, 2.6]}}}, "in_rev-vdW-DF2": {"apart": {"Si3H8*": "H to 1 Si", "F*": "F to 1 Si", "HF*": "it lies clear of the slab", "SiH3SiH2SiH2*": "Si to 1 Si"}, "along_the_path": {"before": {"eV_against_the_top_on_the_structures_mesh": -2.02, "parting_Si8–H10_Å": 1.6, "forming_H10–F12_Å": 4.21, "bonded": "H to 1 Si; F to 1 Si"}, "top": {"eV_against_the_top_on_the_structures_mesh": 0.0, "parting_Si8–H10_Å": 1.96, "forming_H10–F12_Å": 1.15, "bonded": "Si to 1 Si; F to 1 Si"}, "after": {"eV_against_the_top_on_the_structures_mesh": -0.74, "parting_Si8–H10_Å": 2.46, "forming_H10–F12_Å": 1.0, "bonded": "Si to 1 Si; F to 1 Si"}}, "at_the_top": {"bonds_to_the_slab_Å": {"Si8–Si(s)": [2.56], "F12–Si(s)": [1.85]}, "own_bonds_Å": {"Si1–H2": 1.49, "Si1–H3": 1.49, "Si1–H4": 1.49, "Si1–Si5": 2.35, "Si5–H6": 1.5, "Si5–H7": 1.49, "Si5–Si8": 2.37, "Si8–H9": 1.5, "Si8–H11": 1.5, "H10–F12": 1.15}, "bader_charge_e": -0.05, "bader_charges_e": {"Si1": 2.1, "Si5": 1.39, "Si8": 1.14, "F12": -0.76}, "work_function_eV": {"the_layer_alone": 6.68, "with_it": 6.0}, "wavenumbers_cm-1": "468i 41 55 86 100 114 139 185 210 248 305 335 392 401 449 476 501 547 612 680 706 736 827 851 855 894 911 917 924 2110 2129 2154 2155 2170 2189 2210", "to_the_nearest_spectators_Å": ["F12–F(l) 2.37", "F12–F(l) 2.48", "F12–F(l) 2.60"], "structure_Å": "Si1 0.00 0.00 3.42; H2 -0.21 -0.74 2.14; H3 -0.98 -0.48 4.44; H4 1.38 -0.23 3.92; Si5 -0.35 2.32 3.25; H6 -0.08 2.89 4.61; H7 -1.70 2.75 2.82; Si8 1.24 3.62 2.08; H9 1.06 5.02 2.59; H10 1.76 4.89 0.68; H11 2.66 3.21 2.31; F12 2.31 5.89 0.57; Si(s) 0.85 3.23 -0.42; Si(s) 3.67 6.31 -0.61; F(l) 3.78 4.63 -0.80; F(l) 4.71 6.50 0.59; F(l) 0.37 7.29 -0.45"}}, "notes": ["Si3H8* is bound differently on the clean face (Si to 2 Nb and 1 Si (×2); H to 1 Nb (×4); Si to 1 Si), so the two faces' values are of unlike states.", "The clean face's top is no saddle."], "doubts": ["Some of these results are doubtful; see the notes after them."], "notes_on_the_results": {"doubts": ["Si3H8*, with the layer, moves an atom of the slab by about 2.03 Å, so it doesn't simply lie on the face as that was cut.", "On PET-MAD 39 of 112 starts of Si3H8* broke up, so it may split where it reaches the slab, as most of those starts put it in a ready hole in the layer. Its state is only the lowest that stayed whole.", "In rev-vdW-DF2 2 of 5 starts of Si3H8* on the clean face didn't stay as they were. The lowest of those became SiH3SiH2* + SiH2* + H*, 0.49 eV below the given state, which may be short-lived.", "On PET-MAD 33 of 112 starts of Si3H8* on the clean face broke up, so it may split as it lands. Its state is only the lowest that stayed whole.", "F*, with the layer, moves an atom of the slab by about 2.01 Å, so it doesn't simply lie on the face as that was cut.", "HF*, with the layer, moves an atom of the slab by about 1.56 Å, so it doesn't simply lie on the face as that was cut.", "SiH3SiH2SiH2*, with the layer, moves an atom of the slab by about 2.0 Å, so it doesn't simply lie on the face as that was cut.", "In rev-vdW-DF2 2 of 6 starts of SiH3SiH2SiH2* on the clean face didn't stay as they were. The lowest of those became SiH2SiH2* + SiH3*, 0.62 eV below the given state, which may be short-lived.", "The top, with the layer, moves an atom of the slab by about 2.09 Å, so it doesn't simply lie on the face as that was cut."]}, "run_times": ["a search for a fragment's layers with the learned potential PET-MAD (123 atoms): 4,929 s on 16 vCPUs (AMD EPYC).", "anneals by molecular dynamics, and relaxations with a learned potential, and not DFT (112 atoms): 161 s on one shared H100.", "relaxations with a learned potential, and not DFT (112 atoms): 2 s on one shared H100.", "rev-vdW-DF2 relaxation of a slab in our DFT code, 5 runs (112 atoms): 68 to 309 s each on 16 vCPUs (AMD EPYC, Intel Xeon).", "rev-vdW-DF2 single point on a slab in our DFT code, with a search for lower electronic states, 6 runs (112 to 124 atoms): 45 to 622 s each on 16 vCPUs (AMD EPYC, Intel Xeon).", "a search for a fragment's poses with the learned potential PET-MAD (98 atoms): 1,390 s on 16 vCPUs (AMD EPYC).", "a search for a step's saddles with the learned potential PET-MAD, 3 runs (99 to 124 atoms): 2,526 to 4,313 s each on 16 vCPUs (AMD EPYC, Intel Xeon).", "a search for a fragment's poses among spectators with the learned potential PET-MAD (123 atoms): 1,335 s on 16 vCPUs (Intel Xeon).", "rev-vdW-DF2 search for a saddle and its ends in our DFT code, with the learned potential PET-MAD choosing the steps, 2 runs (124 atoms): 1,143 to 2,002 s each on 16 vCPUs (Intel Xeon).", "r²SCAN+rVV10 single point on a slab in our DFT code, with a search for lower electronic states, 3 runs (112 to 124 atoms): 152 to 259 s each on 16 vCPUs (AMD EPYC, Intel Xeon).", "optB88-vdW single point on a slab in our DFT code, with a search for lower electronic states, 3 runs (112 to 124 atoms): 56 to 106 s each on 16 vCPUs (AMD EPYC, Intel Xeon).", "RPBE single point on a slab in our DFT code, with a search for lower electronic states, 3 runs (112 to 124 atoms): 42 to 106 s each on 16 vCPUs (AMD EPYC, Intel Xeon).", "rev-vdW-DF2 force constants of an adsorbate by finite differences in our DFT code, 2 runs (124 atoms): 754 to 1,138 s each on 16 vCPUs (Intel Xeon)."]}